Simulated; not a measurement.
{"material": "amorphous Hf₀.₆Sc₀.₄O₁.₈ on Si", "family": "amorphous insulators on silicon, germanium and other cubic channels", "design": {"channel": "Si", "host": "Hf", "guest": "Sc", "share": 0.4, "nitrogen": 0}, "what": "one periodic stack of amorphous Hf₀.₆Sc₀.₄O₁.₈ and Si(001), with two interfaces", "formula": "Hf24Sc16O88Si88", "method": "A stack is periodic, with two abrupt interfaces on Si(001), and has no native oxide, interlayer, hydrogen or fixed charge. The insulator has just enough extra anions to take the electrons of the faces' cut bonds. The insulator was melted and quenched between the faces by the learned potential PET-MAD, with every mass set to 25 u, under restraints that keep the channel whole, its back bonds free of anions, the anions apart and the film unpolarised. Then r²SCAN relaxed it for up to about eight steps at one k-point, with the channel's inner planes held, and lined up the two sides by the potentials at their atoms. The insulator's edges are medians over 6 cells of the glass alone, which PET-MAD quenched and r²SCAN relaxed. They are from PBE0 with 1/ε∞ of exact exchange, in one snapshot of PET-MAD's zero-point and 300 K vibrations. The channel's edges are HSE06's at r²SCAN's lattice, with the valence edge raised as spin–orbit coupling raises r²SCAN's. The code is our DFT code, but for the channel's lattice and spin–orbit shift and the glass's ε∞, which are VASP's.", "check_against_measurements": {"summary": "This method failed its check, against internal photoemission from one group on 12 channels and photoemission from seven groups on silicon. Between channels, a change in the insulator's conduction edge over the channel's valence edge was 0.68 eV off (root mean square), where 0.5 was allowed and predicting no change gives 0.70. A change of insulator was 0.69 eV off for electrons, against 0.64, and 0.87 for holes, against 0.92. Without silica, both were about twice as far off as predicting no change. Against internal photoemission, the conduction edges of insulators other than silica lay 0.5 eV too low on silicon, on average, and 0.5 eV too high on germanium. Barriers for holes were 0.7 eV too high on average, and Al₂O₃'s and HfO₂'s on silicon 0.9 to 2.3 eV too high. Nine of the alloy channels weren't compared, SiGe among them. The channel's gap, which the barrier for electrons subtracts, is unchecked, as are the density, the permittivity and the bonds.", "properties": {}}, "caveats": ["The potential feels no long-range field, and it sets where the ions near the interface end up, and so the interface's dipole. Melting eight pairs again in r²SCAN moved their mean barriers by up to 0.7 eV, and the standard errors leave that out.", "A stack has a gap if r²SCAN gives it over 0.3 eV at its one k-point. The others are averaged in, and the mean is unsound if they are the majority.", "By our own rule, a cell is partly crystallised if its cations' strongest Bragg peak is over half a perfect crystal's. Glassy ones have 0.15 to 0.4 of it, and some lie between.", "The hybrid's gaps of these glasses can miss those of real films by about 2 eV either way. Silica's is 9.9 eV against a measured 8.9 (Afanas'ev and Stesmans, 2000)."], "against_photoemission": "This very pair wasn't compared. In the check's HfO₂ on Si, the insulator's conduction edge over the channel's valence edge is 0.65 eV below the median of 3 series of measurements (whose values span 0.1 eV), and the barrier for holes is 1.12 eV above the median of 6 series of measurements (whose values span 0.6 eV). In the check's Hf₀.₇Si₀.₃O₂ on Si, the insulator's conduction edge over the channel's valence edge is 0.37 eV below the median of 2 series of measurements (whose values span 0.5 eV), and the barrier for holes is 1.20 eV above the median of 2 series of measurements (whose values span 0.6 eV). In the check's Hf₀.₉Si₀.₁O₂ on Si, the insulator's conduction edge over the channel's valence edge is 0.25 eV below one group's measured value, and the barrier for holes is 0.63 eV above one group's measured value. This design may miss by another amount.", "this_stack": {"electron_barrier_ev": 1.479, "hole_barrier_ev": 3.477, "r2scan_gap_at_one_k_point_ev": 1.205}, "mean_of_all_stacks": {"electron_barrier_ev": 1.491, "hole_barrier_ev": 3.466, "percent_with_a_gap": 100.0}, "partly_crystallised": false, "strongest_bragg_peak_of_the_cations": 0.28, "mean_atom_of_the_channel_faces": {"bonds_to_insulator_anions": 2.0, "bonds_to_insulator_cations": 0.0, "bonds_along_the_face": 0.0, "share_with_under_four_bonds": 0.0}, "largest_force_left_ev_angstrom": 0.042, "quench_ps": 13.8, "structure_from_learned_potential": {"lattice_angstrom": [[10.88, 0.0, 0.0], [0.0, 10.88, 0.0], [0.0, 0.0, 29.839]], "sites_fractional": [["Si", 0.0237, 0.0214, 0.4591], ["Si", 0.2329, 0.2301, 0.464], ["Si", 0.0189, 0.5192, 0.4569], ["Si", 0.2265, 0.731, 0.4586], ["Si", 0.53, 0.0276, 0.458], ["Si", 0.741, 0.2344, 0.4573], ["Si", 0.5266, 0.5184, 0.4549], ["Si", 0.7326, 0.7299, 0.4567], ["Si", 0.1283, 0.3715, 0.4143], ["Si", 0.3767, 0.128, 0.4147], ["Si", 0.1278, 0.8782, 0.4125], ["Si", 0.3782, 0.6293, 0.4132], ["Si", 0.6326, 0.3754, 0.4105], ["Si", 0.8812, 0.1253, 0.4119], ["Si", 0.6283, 0.8783, 0.4121], ["Si", 0.8773, 0.6258, 0.4111], ["Si", 0.0022, 0.2527, 0.3659], ["Si", 0.2545, 0.0018, 0.3666], ["Si", 0.001, 0.7541, 0.3657], ["Si", 0.2526, 0.4994, 0.3672], ["Si", 0.4991, 0.2521, 0.3663], ["Si", 0.7551, 0.0003, 0.3657], ["Si", 0.5006, 0.7536, 0.366], ["Si", 0.7533, 0.5013, 0.3646], ["Si", 0.125, 0.125, 0.319], ["Si", 0.375, 0.375, 0.319], ["Si", 0.125, 0.625, 0.319], ["Si", 0.375, 0.875, 0.319], ["Si", 0.625, 0.125, 0.319], ["Si", 0.875, 0.375, 0.319], ["Si", 0.625, 0.625, 0.319], ["Si", 0.875, 0.875, 0.319], ["Si", 0.0, 0.0, 0.2735], ["Si", 0.25, 0.25, 0.2735], ["Si", 0.0, 0.5, 0.2735], ["Si", 0.25, 0.75, 0.2735], ["Si", 0.5, 0.0, 0.2735], ["Si", 0.75, 0.25, 0.2735], ["Si", 0.5, 0.5, 0.2735], ["Si", 0.75, 0.75, 0.2735], ["Si", 0.125, 0.375, 0.2279], ["Si", 0.375, 0.125, 0.2279], ["Si", 0.125, 0.875, 0.2279], ["Si", 0.375, 0.625, 0.2279], ["Si", 0.625, 0.375, 0.2279], ["Si", 0.875, 0.125, 0.2279], ["Si", 0.625, 0.875, 0.2279], ["Si", 0.875, 0.625, 0.2279], ["Si", 0.0, 0.25, 0.1823], ["Si", 0.25, 0.0, 0.1823], ["Si", 0.0, 0.75, 0.1823], ["Si", 0.25, 0.5, 0.1823], ["Si", 0.5, 0.25, 0.1823], ["Si", 0.75, 0.0, 0.1823], ["Si", 0.5, 0.75, 0.1823], ["Si", 0.75, 0.5, 0.1823], ["Si", 0.125, 0.125, 0.1367], ["Si", 0.375, 0.375, 0.1367], ["Si", 0.125, 0.625, 0.1367], ["Si", 0.375, 0.875, 0.1367], ["Si", 0.625, 0.125, 0.1367], ["Si", 0.875, 0.375, 0.1367], ["Si", 0.625, 0.625, 0.1367], ["Si", 0.875, 0.875, 0.1367], ["Si", 0.0069, 0.9963, 0.0888], ["Si", 0.246, 0.249, 0.0902], ["Si", 0.0046, 0.497, 0.0906], ["Si", 0.2528, 0.7473, 0.0884], ["Si", 0.5025, 0.9994, 0.0906], ["Si", 0.7502, 0.2451, 0.0911], ["Si", 0.5041, 0.4984, 0.0893], ["Si", 0.7468, 0.75, 0.0905], ["Si", 0.1252, 0.3725, 0.0412], ["Si", 0.3717, 0.1202, 0.0466], ["Si", 0.1274, 0.8668, 0.0396], ["Si", 0.3855, 0.6274, 0.0416], ["Si", 0.6196, 0.3585, 0.0442], ["Si", 0.8791, 0.1249, 0.0449], ["Si", 0.6245, 0.8764, 0.0425], ["Si", 0.8742, 0.6202, 0.048], ["Si", 0.9693, 0.271, 0.9958], ["Si", 0.2727, 0.9839, 0.9968], ["Si", 0.975, 0.7538, 0.9976], ["Si", 0.2821, 0.4757, 0.0003], ["Si", 0.4732, 0.2506, 0.9961], ["Si", 0.7797, 0.9776, 0.0005], ["Si", 0.484, 0.7777, 0.9921], ["Si", 0.7645, 0.4743, 0.0059], ["O", 0.7959, 0.9752, 0.674], ["O", 0.0035, 0.9712, 0.785], ["O", 0.4971, 0.1739, 0.9502], ["O", 0.9471, 0.9949, 0.6003], ["O", 0.298, 0.8396, 0.7063], ["O", 0.3324, 0.4104, 0.8252], ["Hf", 0.3626, 0.4687, 0.7238], ["O", 0.797, 0.5185, 0.8748], ["O", 0.7403, 0.5315, 0.7657], ["Hf", 0.9011, 0.6014, 0.745], ["Hf", 0.1307, 0.1543, 0.9033], ["O", 0.2638, 0.0861, 0.7708], ["Hf", 0.8869, 0.8915, 0.7415], ["O", 0.7727, 0.768, 0.5084], ["O", 0.6099, 0.6223, 0.6567], ["O", 0.7162, 0.9826, 0.5716], ["Sc", 0.5319, 0.9366, 0.5658], ["O", 0.0992, 0.2194, 0.8274], ["O", 0.4329, 0.0507, 0.6987], ["O", 0.6975, 0.5382, 0.9642], ["Hf", 0.6372, 0.047, 0.7162], ["O", 0.7652, 0.7511, 0.8969], ["O", 0.5515, 0.7457, 0.9437], ["Hf", 0.9467, 0.3263, 0.695], ["O", 0.9643, 0.4801, 0.5052], ["O", 0.2981, 0.7909, 0.6099], ["O", 0.5746, 0.6611, 0.8385], ["O", 0.0355, 0.1514, 0.7205], ["O", 0.6322, 0.2134, 0.7456], ["Sc", 0.6649, 0.6477, 0.5497], ["O", 0.9973, 0.6913, 0.9495], ["O", 0.8523, 0.7124, 0.6868], ["O", 0.475, 0.4598, 0.5003], ["O", 0.9246, 0.1923, 0.6478], ["O", 0.9977, 0.0348, 0.8805], ["Hf", 0.3783, 0.9453, 0.7573], ["O", 0.1446, 0.3452, 0.6844], ["O", 0.8161, 0.7546, 0.7774], ["O", 0.6368, 0.3539, 0.8139], ["O", 0.9743, 0.5127, 0.6913], ["O", 0.7716, 0.5136, 0.5815], ["Sc", 0.822, 0.4109, 0.8203], ["O", 0.9588, 0.9556, 0.5018], ["Hf", 0.1869, 0.7093, 0.567], ["Hf", 0.6396, 0.4086, 0.6248], ["O", 0.4775, 0.9157, 0.882], ["O", 0.3069, 0.6368, 0.851], ["O", 0.8666, 0.3769, 0.9857], ["Hf", 0.0293, 0.0367, 0.6598], ["O", 0.7833, 0.7489, 0.5993], ["Sc", 0.2192, 0.1828, 0.7141], ["O", 0.4728, 0.7903, 0.7786], ["Hf", 0.7765, 0.1077, 0.6176], ["O", 0.1099, 0.6468, 0.6393], ["Hf", 0.6338, 0.1571, 0.8137], ["Hf", 0.1652, 0.7175, 0.7019], ["O", 0.0083, 0.4388, 0.6013], ["Hf", 0.2848, 0.2289, 0.8185], ["Sc", 0.6578, 0.8942, 0.9062], ["Sc", 0.9383, 0.653, 0.8899], ["O", 0.7442, 0.0202, 0.9489], ["O", 0.5208, 0.8438, 0.6413], ["Hf", 0.2797, 0.4764, 0.8916], ["O", 0.5075, 0.5229, 0.7569], ["Hf", 0.4514, 0.668, 0.6222], ["O", 0.8277, 0.2231, 0.839], ["Sc", 0.503, 0.4747, 0.8271], ["O", 0.7634, 0.3894, 0.6771], ["Hf", 0.4179, 0.7777, 0.8417], ["Sc", 0.6481, 0.3888, 0.7323], ["Sc", 0.9528, 0.1569, 0.7879], ["Sc", 0.3523, 0.9426, 0.6492], ["Hf", 0.1368, 0.6253, 0.8138], ["O", 0.2883, 0.2897, 0.5097], ["O", 0.7628, 0.2794, 0.592], ["O", 0.2532, 0.7747, 0.51], ["O", 0.5244, 0.7483, 0.5636], ["O", 0.9886, 0.2122, 0.9447], ["O", 0.2404, 0.5327, 0.9529], ["O", 0.3785, 0.8837, 0.9794], ["O", 0.2698, 0.8547, 0.8086], ["O", 0.0479, 0.7214, 0.7543], ["O", 0.4864, 0.4973, 0.8941], ["O", 0.4871, 0.9666, 0.504], ["Hf", 0.6464, 0.6002, 0.9063], ["O", 0.8794, 0.8689, 0.991], ["O", 0.4212, 0.0487, 0.6008], ["O", 0.3788, 0.3654, 0.9862], ["O", 0.3221, 0.5664, 0.6652], ["O", 0.6331, 0.6194, 0.4754], ["O", 0.8042, 0.2903, 0.5018], ["O", 0.5398, 0.0218, 0.7777], ["O", 0.0492, 0.7581, 0.8483], ["O", 0.2589, 0.2861, 0.8938], ["O", 0.2367, 0.5895, 0.7495], ["O", 0.3186, 0.3059, 0.7493], ["Sc", 0.6352, 0.7014, 0.7725], ["O", 0.6558, 0.8469, 0.7232], ["Hf", 0.1769, 0.4548, 0.6315], ["O", 0.1269, 0.1245, 0.4754], ["Sc", 0.4114, 0.0855, 0.9001], ["O", 0.2974, 0.3257, 0.6119], ["O", 0.7909, 0.0456, 0.761], ["O", 0.0062, 0.7387, 0.5682], ["O", 0.2325, 0.0622, 0.9513], ["O", 0.5203, 0.523, 0.5865], ["Hf", 0.3883, 0.3913, 0.5541], ["Hf", 0.8798, 0.8739, 0.5547], ["Hf", 0.6969, 0.7884, 0.6603], ["O", 0.698, 0.0354, 0.8633], ["O", 0.2652, 0.5418, 0.5724], ["O", 0.9782, 0.5253, 0.7997], ["O", 0.6266, 0.1407, 0.6542], ["O", 0.5096, 0.3764, 0.6779], ["O", 0.2067, 0.0728, 0.657], ["O", 0.8833, 0.3188, 0.7572], ["Hf", 0.8785, 0.386, 0.5533], ["O", 0.5232, 0.2938, 0.5865], ["O", 0.0386, 0.8788, 0.6924], ["Sc", 0.9254, 0.6203, 0.628], ["O", 0.2499, 0.0575, 0.8633], ["Sc", 0.4457, 0.2021, 0.6362], ["Sc", 0.1122, 0.931, 0.8348], ["Sc", 0.8403, 0.1148, 0.8959], ["O", 0.4636, 0.1783, 0.8434], ["O", 0.6332, 0.1342, 0.4695], ["O", 0.1248, 0.6219, 0.4681], ["O", 0.1094, 0.5247, 0.871]]}, "structure_after_r2scan": {"lattice_angstrom": [[10.88, 0.0, 0.0], [0.0, 10.88, 0.0], [0.0, 0.0, 29.839]], "sites_fractional": [["Si", 0.0174, 0.0238, 0.458], ["Si", 0.2242, 0.232, 0.4623], ["Si", 0.0134, 0.5237, 0.4574], ["Si", 0.2209, 0.7335, 0.4587], ["Si", 0.5241, 0.0295, 0.4566], ["Si", 0.7354, 0.2334, 0.4561], ["Si", 0.5184, 0.5194, 0.454], ["Si", 0.7247, 0.7322, 0.4547], ["Si", 0.1219, 0.3751, 0.4144], ["Si", 0.3719, 0.1313, 0.4145], ["Si", 0.1238, 0.8798, 0.4126], ["Si", 0.3721, 0.6313, 0.4132], ["Si", 0.6272, 0.3761, 0.4107], ["Si", 0.8766, 0.1268, 0.4111], ["Si", 0.6222, 0.8803, 0.4111], ["Si", 0.8737, 0.6289, 0.4112], ["Si", 0.0004, 0.2526, 0.3654], ["Si", 0.2531, 0.0016, 0.3664], ["Si", 0.0002, 0.754, 0.3654], ["Si", 0.2499, 0.4991, 0.3669], ["Si", 0.4975, 0.2515, 0.3658], ["Si", 0.7531, 0.9996, 0.365], ["Si", 0.4982, 0.7522, 0.3654], ["Si", 0.7516, 0.5005, 0.3648], ["Si", 0.125, 0.125, 0.319], ["Si", 0.375, 0.375, 0.319], ["Si", 0.125, 0.625, 0.319], ["Si", 0.375, 0.875, 0.319], ["Si", 0.625, 0.125, 0.319], ["Si", 0.875, 0.375, 0.319], ["Si", 0.625, 0.625, 0.319], ["Si", 0.875, 0.875, 0.319], ["Si", 0.0, 0.0, 0.2735], ["Si", 0.25, 0.25, 0.2735], ["Si", 0.0, 0.5, 0.2735], ["Si", 0.25, 0.75, 0.2735], ["Si", 0.5, 0.0, 0.2735], ["Si", 0.75, 0.25, 0.2735], ["Si", 0.5, 0.5, 0.2735], ["Si", 0.75, 0.75, 0.2735], ["Si", 0.125, 0.375, 0.2279], ["Si", 0.375, 0.125, 0.2279], ["Si", 0.125, 0.875, 0.2279], ["Si", 0.375, 0.625, 0.2279], ["Si", 0.625, 0.375, 0.2279], ["Si", 0.875, 0.125, 0.2279], ["Si", 0.625, 0.875, 0.2279], ["Si", 0.875, 0.625, 0.2279], ["Si", 0.0, 0.25, 0.1823], ["Si", 0.25, 0.0, 0.1823], ["Si", 0.0, 0.75, 0.1823], ["Si", 0.25, 0.5, 0.1823], ["Si", 0.5, 0.25, 0.1823], ["Si", 0.75, 0.0, 0.1823], ["Si", 0.5, 0.75, 0.1823], ["Si", 0.75, 0.5, 0.1823], ["Si", 0.125, 0.125, 0.1367], ["Si", 0.375, 0.375, 0.1367], ["Si", 0.125, 0.625, 0.1367], ["Si", 0.375, 0.875, 0.1367], ["Si", 0.625, 0.125, 0.1367], ["Si", 0.875, 0.375, 0.1367], ["Si", 0.625, 0.625, 0.1367], ["Si", 0.875, 0.875, 0.1367], ["Si", 0.006, 0.9961, 0.0892], ["Si", 0.2459, 0.2494, 0.0904], ["Si", 0.0027, 0.4983, 0.0902], ["Si", 0.2533, 0.7463, 0.0883], ["Si", 0.5032, 0.9988, 0.0913], ["Si", 0.7471, 0.2476, 0.0912], ["Si", 0.5035, 0.4972, 0.0893], ["Si", 0.748, 0.7502, 0.0907], ["Si", 0.1239, 0.3725, 0.0412], ["Si", 0.3728, 0.1199, 0.0477], ["Si", 0.1251, 0.8653, 0.04], ["Si", 0.3849, 0.6244, 0.041], ["Si", 0.6173, 0.359, 0.0429], ["Si", 0.8754, 0.125, 0.0465], ["Si", 0.6264, 0.8775, 0.043], ["Si", 0.872, 0.6215, 0.0468], ["Si", 0.9629, 0.272, 0.9988], ["Si", 0.276, 0.9791, 0.0004], ["Si", 0.9722, 0.7562, 0.997], ["Si", 0.2798, 0.4733, 0.9994], ["Si", 0.4698, 0.2478, 0.9956], ["Si", 0.779, 0.9807, 0.0001], ["Si", 0.4872, 0.7768, 0.9942], ["Si", 0.7608, 0.4773, 0.0049], ["O", 0.777, 0.9871, 0.6722], ["O", 0.9924, 0.983, 0.7813], ["O", 0.4912, 0.172, 0.9489], ["O", 0.9305, 0.0015, 0.5984], ["O", 0.2855, 0.843, 0.7045], ["O", 0.326, 0.4105, 0.8276], ["Hf", 0.3549, 0.4736, 0.721], ["O", 0.7897, 0.5301, 0.872], ["O", 0.7277, 0.5428, 0.7634], ["Hf", 0.8868, 0.6142, 0.7418], ["Hf", 0.1272, 0.1479, 0.9125], ["O", 0.2671, 0.0884, 0.7704], ["Hf", 0.8769, 0.9026, 0.7368], ["O", 0.7594, 0.7733, 0.5068], ["O", 0.5872, 0.636, 0.6575], ["O", 0.6981, 0.9869, 0.5704], ["Sc", 0.5131, 0.9422, 0.5644], ["O", 0.0987, 0.2399, 0.7925], ["O", 0.4331, 0.0414, 0.6968], ["O", 0.6968, 0.5385, 0.9617], ["Hf", 0.6227, 0.056, 0.7137], ["O", 0.7591, 0.7615, 0.8953], ["O", 0.5536, 0.7507, 0.945], ["Hf", 0.9225, 0.3366, 0.6894], ["O", 0.9543, 0.4843, 0.5053], ["O", 0.2779, 0.7979, 0.6085], ["O", 0.5664, 0.6682, 0.837], ["O", 0.9965, 0.1549, 0.7143], ["O", 0.6111, 0.2205, 0.7449], ["Sc", 0.6492, 0.6532, 0.5469], ["O", 0.9945, 0.6974, 0.948], ["O", 0.8372, 0.7272, 0.6841], ["O", 0.4664, 0.4663, 0.5006], ["O", 0.9112, 0.205, 0.6402], ["O", 0.9969, 0.0544, 0.878], ["Hf", 0.3727, 0.9481, 0.7545], ["O", 0.1217, 0.356, 0.6848], ["O", 0.8034, 0.7676, 0.7734], ["O", 0.6296, 0.36, 0.8135], ["O", 0.9496, 0.523, 0.6878], ["O", 0.7536, 0.5178, 0.5788], ["Sc", 0.813, 0.4216, 0.818], ["O", 0.9495, 0.9606, 0.5011], ["Hf", 0.1699, 0.7148, 0.5643], ["Hf", 0.6206, 0.408, 0.6212], ["O", 0.4706, 0.9152, 0.8811], ["O", 0.2932, 0.6399, 0.8475], ["O", 0.8653, 0.3802, 0.986], ["Hf", 0.0208, 0.0514, 0.6559], ["O", 0.7642, 0.7539, 0.5972], ["Sc", 0.1787, 0.2009, 0.7244], ["O", 0.4583, 0.7896, 0.7769], ["Hf", 0.7592, 0.1142, 0.6151], ["O", 0.0927, 0.6525, 0.6372], ["Hf", 0.6198, 0.1621, 0.8124], ["Hf", 0.1561, 0.7202, 0.6985], ["O", 0.9905, 0.444, 0.6011], ["Hf", 0.27, 0.2345, 0.8178], ["Sc", 0.6529, 0.9016, 0.9065], ["Sc", 0.9311, 0.6644, 0.8881], ["O", 0.744, 0.0256, 0.9484], ["O", 0.5038, 0.8538, 0.6364], ["Hf", 0.2564, 0.4856, 0.8884], ["O", 0.4952, 0.5258, 0.7567], ["Hf", 0.4349, 0.6759, 0.6199], ["O", 0.8286, 0.235, 0.8377], ["Sc", 0.4942, 0.4797, 0.827], ["O", 0.7434, 0.3953, 0.6734], ["Hf", 0.4069, 0.7795, 0.8398], ["Sc", 0.6385, 0.3943, 0.7311], ["Sc", 0.928, 0.1666, 0.7811], ["Sc", 0.3349, 0.9493, 0.648], ["Hf", 0.1221, 0.6398, 0.8094], ["O", 0.2762, 0.2934, 0.5087], ["O", 0.7402, 0.2843, 0.5883], ["O", 0.2467, 0.7828, 0.5098], ["O", 0.507, 0.7515, 0.561], ["O", 0.9791, 0.2066, 0.9482], ["O", 0.2354, 0.5292, 0.9519], ["O", 0.38, 0.8805, 0.9818], ["O", 0.2601, 0.8624, 0.8086], ["O", 0.0363, 0.733, 0.7505], ["O", 0.4795, 0.5094, 0.8935], ["O", 0.4746, 0.9711, 0.5024], ["Hf", 0.6396, 0.6074, 0.9053], ["O", 0.8793, 0.8733, 0.9896], ["O", 0.4013, 0.057, 0.5999], ["O", 0.3723, 0.3598, 0.9848], ["O", 0.3028, 0.5765, 0.664], ["O", 0.6261, 0.6209, 0.4735], ["O", 0.7996, 0.2894, 0.5005], ["O", 0.531, 0.0245, 0.7783], ["O", 0.0373, 0.7734, 0.845], ["O", 0.2056, 0.2985, 0.8886], ["O", 0.2242, 0.5967, 0.7475], ["O", 0.3115, 0.3145, 0.7478], ["Sc", 0.6234, 0.709, 0.7702], ["O", 0.6344, 0.8554, 0.7203], ["Hf", 0.1592, 0.461, 0.6305], ["O", 0.1196, 0.1266, 0.4754], ["Sc", 0.4091, 0.0831, 0.898], ["O", 0.2789, 0.3335, 0.6112], ["O", 0.7759, 0.0531, 0.7594], ["O", 0.9887, 0.7458, 0.5673], ["O", 0.2384, 0.0555, 0.9533], ["O", 0.5031, 0.5276, 0.5866], ["Hf", 0.3705, 0.398, 0.5524], ["Hf", 0.8635, 0.8816, 0.5525], ["Hf", 0.6772, 0.7979, 0.6579], ["O", 0.6894, 0.0494, 0.8639], ["O", 0.2481, 0.5484, 0.5708], ["O", 0.9676, 0.5358, 0.7956], ["O", 0.6113, 0.1557, 0.6525], ["O", 0.4919, 0.3857, 0.6768], ["O", 0.1986, 0.0901, 0.6622], ["O", 0.8537, 0.3301, 0.7518], ["Hf", 0.8642, 0.3901, 0.5521], ["O", 0.5003, 0.2967, 0.5854], ["O", 0.0256, 0.8926, 0.688], ["Sc", 0.9076, 0.6323, 0.6246], ["O", 0.2371, 0.0756, 0.8624], ["Sc", 0.4201, 0.2087, 0.6359], ["Sc", 0.1024, 0.9448, 0.8308], ["Sc", 0.8346, 0.1278, 0.8947], ["O", 0.4544, 0.1842, 0.8436], ["O", 0.6305, 0.1314, 0.47], ["O", 0.1205, 0.624, 0.4718], ["O", 0.0907, 0.5424, 0.8687]]}, "definitions": "The barrier for holes is the channel's valence edge less the insulator's, and that for electrons is the insulator's conduction edge less the channel's. By our own rule, the glass's valence edge passes over one filled level for every 20 anions, which in oxides usually puts it 0.2 to 0.7 eV under the highest, and with nitrogen can put it further. Its conduction edge passes over up to as many empty levels that are spread over fewer than ten atoms.", "run_times": ["r²SCAN and HSE06 on the channel's crystal in our DFT code (8 atoms): 26 s on 16 vCPUs (Intel Xeon).", "melt, quench and vibrations of the glass with PET-MAD, 6 runs (98 atoms): 1,134 to 1,281 s each on 4 vCPUs (Intel Xeon).", "r²SCAN relaxation of the glass in our DFT code, 6 runs (98 atoms): 154 to 332 s each on 16 vCPUs (AMD EPYC, Intel Xeon).", "levels of the glass in our DFT code, once with HSE06 and twice with dielectric-dependent PBE0, 6 runs (98 atoms): 350 to 711 s each on 16 vCPUs (AMD EPYC, Intel Xeon).", "melt and quench of the insulator on the channel with PET-MAD, 10 runs (216 atoms): 614 to 1,482 s each on 16 vCPUs (AMD EPYC, Intel Xeon).", "r²SCAN relaxation of the stack in our DFT code, 10 runs (216 atoms): 153 to 453 s each on 16 vCPUs (AMD EPYC, Intel Xeon)."]}